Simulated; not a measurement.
{"formula": "Y2RhAu", "space_group": "P4/mmm", "property": "plasma frequency and Fermi velocity", "method": {"name": "r²SCAN", "program": "The DFT code and BoltzTraP2 26.3.1", "known_error": "In our tests on 28 metals, its plasma frequencies missed the measured ones by 13% in the median and were mostly too high, most of all in the magnets Fe and FeSn, at 1.7 and 2.6 times the measured."}, "notes": ["BoltzTraP2 interpolated the bands from 532 irreducible k-points. The sums over the Fermi surface are at 300 K, without spin–orbit coupling. The plasma frequency is Drude's, unscreened. All electrons are taken to have one mean free path λ, which isn't calculated. Correlations that make electrons heavier are left out."], "values": {"plasma_frequency_eV": 6.21, "rms_fermi_velocity_1e5_m_per_s": 7.55, "resistivity_times_mean_free_path_1e-16_ohm_m2": 9.75, "lowest_plasma_frequency_eV": 6.12, "highest_plasma_frequency_eV": 6.26, "resistivity_times_mean_free_path_along_best_axis_1e-16_ohm_m2": 9.55, "resistivity_times_mean_free_path_along_worst_axis_1e-16_ohm_m2": 9.85}, "structure": {"cell": {"a": 4.95, "c": 3.512}, "sites": [["Y", "2e", 0, 0.5, 0.5], ["Rh", "1a", 0, 0, 0], ["Au", "1c", 0.5, 0.5, 0]], "relaxed_in": "r²SCAN", "starting_structure": "a calculated one from the Alexandria database"}, "ground_state": {"method": "r²SCAN", "program": "dft", "energy_above_hull_meV_per_atom": 55, "magnetic_order": "none"}, "notes_on_the_results": {"notes": ["The plasma frequency is 6.26 eV in the ab plane and 6.12 along c, with a root mean square of 6.21. On their own k-mesh, these sums have 0.56 states per eV and atom at the Fermi level.", "The resistivity times λ is 9.85 × 10⁻¹⁶ Ω m² in the ab plane and 9.55 along c, with a harmonic mean of 9.75."]}, "run_times": {"this_property": ["r²SCAN single point with band energies, 5 runs (4 atoms, 504 k-points): from 7 s (bands at 231 k-points) to 17 s (bands at 320 k-points) on 4 vCPUs, summing to 67 s.", "BoltzTraP2, band interpolation and Boltzmann transport, 3 runs (4 atoms, 5 bands): from 10 s (100 irreducible k-points) to 11 s (532 irreducible k-points) on 4 vCPUs (Intel Xeon), summing to 31 s.", "Together these used 6.5 vCPU-minutes."]}}